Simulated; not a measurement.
{"formula": "MgCl2", "space_group": "R-3m", "property": "Seebeck coefficient against doping and temperature", "of": {"carriers": "holes"}, "method": {"name": "Boltzmann equation at a constant relaxation time, on HSE06's bands with spin–orbit coupling, as our own script fitted them to its levels and r²SCAN's", "program": "The DFT code and BoltzTraP2 26.3.1", "known_error": "In our only tests with gaps over 1 eV in r²SCAN, on three oxides and TiCoSb, whose gaps reach 2.2 eV, it fell short of all 14 measured coefficients, typically by a third."}, "notes": ["BoltzTraP2 interpolated the bands from 122 k-points that symmetry leaves distinct, and misses further points near the edges by about 1 meV.", "Each mass is that of one parabolic band with as many holes and the same conductivity or Seebeck coefficient.", "The values without an axis are for grains of all orientations side by side.", "While one sign of carrier conducts, the coefficient depends on how the relaxation time changes with energy, and not on its length. The second set of values has scattering in proportion to the density of states, which in doped crystals missed measurements by more, nearly always falling short, and sometimes had the wrong sign.", "Doping only moves the Fermi level in the static crystal's bands, which is crude at 10²¹ per cm³. Phonon drag and polarons are left out, and whether the crystal can be so doped or so heated isn't calculated.", "The remaining notes are on the crystal's structure and ground state.", "The gap of a halide in r²SCAN+rVV10 is typically 25 to 35% too narrow, by our tests."], "caution": "Some of these results are doubtful; see the notes after them.", "structure": {"cell": {"a": 3.624, "c": 17.513}, "sites": [["Mg", "3a", 0, 0, 0], ["Cl", "6c", 0, 0, 0.2553]], "relaxed_in": "r²SCAN+rVV10", "starting_structure": "a calculated one from the Materials Project"}, "values": {"net_doping_per_cm3": [1e+18, 1e+19, 1e+20, 1e+21], "seebeck_coefficient_microvolt_per_K": {"300 K": [613, 415, 223, 74], "600 K": [707, 509, 314, 141], "900 K": [774, 576, 380, 199]}, "seebeck_coefficient_with_scattering_by_density_of_states_microvolt_per_K": {"300 K": [563, 366, 178, 39], "600 K": [649, 451, 256, 81], "900 K": [701, 503, 306, 120]}, "seebeck_coefficient_by_axis_microvolt_per_K": {"a": {"300 K": [637, 439, 246, 91], "600 K": [742, 544, 349, 176], "900 K": [824, 626, 430, 248]}, "c": {"300 K": [607, 409, 217, 68], "600 K": [695, 497, 301, 125], "900 K": [752, 554, 357, 173]}}, "conductivity_over_relaxation_time_1e18_per_ohm_m_s": {"300 K": [0.018, 0.18, 1.8, 15], "600 K": [0.016, 0.15, 1.5, 14], "900 K": [0.013, 0.13, 1.3, 12]}, "conductivity_over_relaxation_time_by_axis_1e18_per_ohm_m_s": {"a": {"300 K": [0.0055, 0.055, 0.56, 6.0], "600 K": [0.0059, 0.059, 0.59, 6.1], "900 K": [0.0062, 0.062, 0.62, 6.3]}, "c": {"300 K": [0.043, 0.43, 4.2, 33], "600 K": [0.035, 0.35, 3.4, 28], "900 K": [0.028, 0.28, 2.7, 24]}}, "fermi_level_below_the_valence_band_top_eV": {"300 K": [-0.12, -0.06, 0.0, 0.12], "600 K": [-0.3, -0.18, -0.06, 0.1], "900 K": [-0.51, -0.33, -0.15, 0.06]}, "conductivity_mass_in_electron_masses": {"300 K": [1.6, 1.6, 1.6, 1.9], "600 K": [1.8, 1.8, 1.8, 2.1], "900 K": [2.1, 2.1, 2.1, 2.3]}, "seebeck_mass_in_electron_masses": {"300 K": [2.5, 2.5, 2.5, 2.6], "600 K": [2.6, 2.6, 2.6, 2.8], "900 K": [2.9, 2.9, 3.0, 3.2]}, "highest_power_factor_over_relaxation_time_1e10_W_per_m_K2_s": {"300 K": 10, "600 K": 27, "900 K": 48}, "doping_at_that_power_factor_per_cm3": {"300 K": 3e+20, "600 K": 1e+21, "900 K": 1e+21}, "seebeck_coefficient_at_that_power_factor_microvolt_per_K": {"300 K": 144, "600 K": 141, "900 K": 199}, "gap_of_these_bands_eV": 6.95}, "ground_state": {"method": "r²SCAN+rVV10", "program": "dft", "energy_above_hull_meV_per_atom": 0, "magnetic_order": "none"}, "notes_on_the_results": {"notes": ["The bands are r²SCAN's, corrected by a fit to HSE06's own levels at 64 k-points. Near the edges the fit misses a point that is left out of it by about 1 meV, on average.", "The bands have a gap of 6.95 eV, against a gap of 6.42 eV in r²SCAN with spin–orbit coupling.", "Within 0.3 eV of their top, the valence bands have maxima at Γ (one valley) and at Γ (one valley, 0.25 eV lower).", "The highest power factor is sought among the dopings of 10¹⁷ to 10²¹ per cm³ that give the coefficient the carriers' own sign, and leave the Fermi level within 0.5 eV of the gap. At 600 and 900 K it is still rising at one of those limits."]}, "run_times": {"this_property": ["r²SCAN single point, 2 runs (3 atoms): 5 s (196 k-points) and 6 s (700 k-points) on 4 vCPUs (AMD EPYC).", "r²SCAN single point with band energies, 2 runs (3 atoms, 196 k-points): 5 s (bands at 4 k-points) and 6 s (bands at 98 k-points) on 4 vCPUs (AMD EPYC).", "r²SCAN+SOC single point with band energies, 4 runs (3 atoms, 196 k-points): from 6 s (bands at 8 k-points) to 16 s (bands at 80 k-points) on 4 vCPUs (Intel Xeon), summing to 45 s.", "Gaussian-process model of a hybrid's correction to the bands, 3 runs: 1 s each on 4 vCPUs, summing to 3 s.", "HSE06+SOC single point with band energies, 2 runs (3 atoms, 108 k-points, light settings): 15 s (bands at 28 k-points) and 21 s (bands at 20 k-points) on 16 vCPUs.", "BoltzTraP2, band interpolation and Boltzmann transport (3 atoms, 6 bands, 122 irreducible k-points): 11 s on 4 vCPUs (Intel Xeon).", "BoltzTraP2, band interpolation and search for valleys (3 atoms, 6 bands, 122 irreducible k-points): 5 s on 4 vCPUs (Intel Xeon).", "Together these used 15 vCPU-minutes."]}}